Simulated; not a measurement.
{"formula": "CoGeTe3", "space_group": "R-3", "property": "orbital make-up of the electronic states", "method": {"name": "r²SCAN+rVV10, with Löwdin's projections of the states", "program": "our DFT code", "known_error": "In our tests on 61 crystals, our DFT code and VASP agreed within 0.05 eV on a centre and 1 point on a share nine times in ten, but another choice of orbitals often changes a share by 10 to 60% of itself, and typically moves a centre by 0.1 eV, or by 0.3 for an early metal's d and 0.7 for a metal's p."}, "notes": ["Our DFT code projects the states on free atoms' orbitals, made orthogonal by Löwdin's method, and our own script averages over energy, so counts and shares are approximate.", "A shell's centre is the mean energy of the middle 80% of its filled states, over all its element's atoms, and its marks are the means around their 10% and 90% points. Its count includes its share of the bonds, so a formally empty shell has one too.", "Energies are from the valence-band top, and states are counted down to −12 eV, or −17 for Ge 4s, Ge 4p, Te 5s and Te 5p. A shell may have gaps between its marks, so its centre is a mean and needn't be a level. Weight in a distant band can pull a mark far out, and the centre too.", "The shares of the highest filled and the lowest empty state are means over any states that are degenerate with them. Those within 0.3 eV can differ, since a flatter band nearby can outweigh that state.", "The rest of the states lies in shells that aren't named, such as most elements' outer s, or in no orbital, as between the atoms. Most metals' empty p shells aren't projected on, so their neighbours' counts and shares take in part of that weight.", "These states are calculated without spin–orbit coupling, which would split Te 5p, and could mix or swap the make-up of the band edges.", "The remaining notes are on the crystal's structure and ground state.", "With spin–orbit coupling a gap in r²SCAN+rVV10 is usually too narrow, so it needn't be nearer the real one than the gap without."], "caution": "The crystal's structure or ground state is in some doubt; see the notes after the results.", "structure": {"cell": {"a": 6.674, "c": 19.97}, "sites": [["Co", "6c", 0, 0, 0.1656], ["Ge", "6c", 0, 0, 0.44], ["Te", "18f", 0.0031, 0.3887, 0.4221]], "relaxed_in": "r²SCAN+rVV10", "starting_structure": "a calculated one from the Alexandria database"}, "values": {"filled_shells": {"Co 3d": {"electrons_per_atom": 7.9, "centre_eV": -1.66, "lower_mark_eV": -3.4, "upper_mark_eV": -0.8}, "Ge 4s": {"electrons_per_atom": 1.4, "centre_eV": -9.15, "lower_mark_eV": -13.1, "upper_mark_eV": -4.5}, "Ge 4p": {"electrons_per_atom": 2.6, "centre_eV": null, "lower_mark_eV": null, "upper_mark_eV": -1.0}, "Te 5s": {"electrons_per_atom": 1.8, "centre_eV": -11.43, "lower_mark_eV": -12.9, "upper_mark_eV": -6.3}, "Te 5p": {"electrons_per_atom": 4.2, "centre_eV": -3.18, "lower_mark_eV": -6.0, "upper_mark_eV": -0.9}}, "shares_within_0.3_eV_of_the_valence_band_top_percent": {"Te 5p": 80, "Co 3d": 10, "Ge 4p": 5, "Te 5s": 2, "Ge 4s": 1, "the rest": 3}, "shares_within_0.3_eV_of_the_conduction_band_bottom_percent": {"Co 3d": 42, "Te 5p": 38, "Ge 4p": 7, "Ge 4s": 6, "Te 5s": 5, "the rest": 3}, "shares_of_the_highest_filled_state_percent": {"Te 5p": 95, "Ge 4p": 2, "the rest": 2}, "shares_of_the_lowest_empty_state_percent": {"Co 3d": 49, "Te 5p": 30, "Ge 4p": 7, "Te 5s": 6, "Ge 4s": 6, "the rest": 2}}, "ground_state": {"method": "r²SCAN+rVV10", "program": "our DFT code", "energy_above_hull_meV_per_atom": 39, "magnetic_order": "none"}, "notes_on_the_results": {"notes": ["Part of Ge 4p lies far down, among the s bands, which pull its lower mark down to −11.6 eV, and can pull its centre too, which comes out at −4.38 eV, so neither is given as a value.", "The remaining notes are on the crystal's structure and ground state.", "In r²SCAN+rVV10, a gap as narrow as this crystal's is often half the real one, or less."]}, "run_times": {"this_property": ["Our DFT code, r²SCAN+rVV10 single point with density of states (10 atoms, 6×6×6 k-mesh, 10×10×10 k-mesh for the density of states): 36 s on 16 vCPUs (AMD EPYC)."]}}